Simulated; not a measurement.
{"formula": "KGaBr4", "space_group": "R3c", "property": "surface energy and band edges", "of": {"face": "(1 0 -1 0)", "terminations": ["Br, with Br at 1.39 Å beneath it as cut", "Br, with Br at 1.00 Å beneath it as cut"]}, "method": {"name": "r²SCAN+rVV10 on a slab", "program": "dft"}, "notes": ["The cut isn't flat, but goes round some atoms.", "The cut breaks 6.3 K–Br (3.39 to 3.73 Å) bonds per nm², for the two new faces together.", "The slab's two sides differ, so its energy and stress are their means, and any pair of numbers is in the order of the terminations.", "The slab is bare and stoichiometric. A learned potential (PET-OMat) chose its cut and starting positions, from which r²SCAN+rVV10 relaxed it, with its middle held.", "The remaining notes are on the crystal's structure and ground state.", "The gap of a halide in r²SCAN+rVV10 is typically 25 to 35% too narrow, by our tests."], "caution": "Some of these results are doubtful; see the notes after them.", "structure": {"cell": {"a": 21.705, "c": 8.762}, "sites": [["K", "18b", 0.0077, 0.2116, 0], ["Ga", "18b", 0.0114, 0.2015, 0.517], ["Br", "18b", 0.0352, 0.12, 0.3968], ["Br", "18b", 0.0485, 0.4905, 0.3282], ["Br", "18b", 0.0662, 0.3884, 1.0015], ["Br", "18b", 0.1933, 0.4414, 0.3487]], "relaxed_in": "r²SCAN+rVV10", "starting_structure": "a calculated one from the Materials Project", "slab": {"atoms": 72, "thickness_A": 12.5, "surface_cell": {"a": 8.76, "b": 21.71, "gamma": 90.0}}}, "values": {"mean_surface_energy_J_per_m2": null, "ionisation_energy_eV": null, "electron_affinity_eV": null}, "ground_state": {"method": "r²SCAN+rVV10", "program": "dft", "energy_above_hull_meV_per_atom": 0, "magnetic_order": "none"}, "notes_on_the_results": {"notes": ["More than 3.5 Å below the face, neighbouring atoms move 0.5 Å against each other as the slab relaxes, so it may no longer be a piece of this crystal. So its figures are unreliable, and none is given as a value."], "on_the_method": {"known_error": "None applies, since it gives no value."}}, "run_times": {"this_property": ["The learned potential PET-OMat, first guess at the structure, which DFT may not use (36 atoms): 12 s on 4 vCPUs (AMD EPYC).", "The learned potential PET-OMat, screening and relaxations of candidate slabs, 5 runs: from 79 s (at most 128 atoms, 1 face) to 7.5 min (at most 128 atoms, 12 faces) on 16 vCPUs (AMD EPYC), summing to 16 min.", "r²SCAN+rVV10 relaxation in a fixed cell, 2 runs (36 atoms, 4 k-points, cell with vacuum): 2.1 min (6 steps) and 2.1 min (5 steps) on 4 vCPUs (Intel Xeon 6975P-C).", "r²SCAN+rVV10 relaxation in a fixed cell, 4 runs (cell with vacuum): from 31 s (72 atoms, 4 k-points, 4 steps) to 5.0 min (180 atoms, 2 k-points, 7 steps) on 16 vCPUs (AMD EPYC), summing to 8.1 min.", "r²SCAN+rVV10 relaxation in a fixed cell, 2 runs (2 k-points, cell with vacuum): 5 s (72 atoms, 5 steps) and 8 s (108 atoms, 6 steps) on one H100 GPU.", "r²SCAN+rVV10 single point, 9 runs: from 17 s (36 atoms, 2 k-points, cell with vacuum) to 4.2 min (36 atoms, 18 k-points) on 4 vCPUs, summing to 11 min.", "r²SCAN+rVV10 single point, 4 runs (cell with vacuum): from 37 s (72 atoms, 6 k-points) to 2.6 min (180 atoms, 3 k-points) on 16 vCPUs, summing to 5.9 min.", "r²SCAN+rVV10 single point, 6 runs (cell with vacuum): from 4 s (72 atoms, 3 k-points) to 8 s (180 atoms, 3 k-points) on one H100 GPU, summing to 32 s.", "r²SCAN+rVV10 single point with band energies, 3 runs (cell with vacuum): from 1.8 min (72 atoms, 6 k-points, bands at 17 k-points) to 14 min (180 atoms, 3 k-points, bands at 11 k-points) on 16 vCPUs (AMD EPYC), summing to 17 min.", "r²SCAN+rVV10 single point with band energies, 2 runs (36 atoms, bands at 1 k-point): 17 s (5 k-points) and 35 s (7 k-points) on 4 vCPUs.", "HSE06 single point (36 atoms, 5 k-points): 30 s on 32 vCPUs (AMD EPYC).", "HSE06 single point, 2 runs (36 atoms, 2 k-points, cell with vacuum): 40 to 51 s each on 16 vCPUs.", "Together these used 14 vCPU-hours and 45 s of an H100.", "These runs were for 7 cuts of its faces together."]}}